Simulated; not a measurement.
{"formula": "BaAu2In", "space_group": "R-3m", "property": "orbital make-up of the electronic states", "method": {"name": "r²SCAN, with Löwdin's projections of the states", "program": "our DFT code", "known_error": "In our tests on 61 crystals, our DFT code and VASP agreed within 0.05 eV on a centre and 1 point on a share nine times in ten, but another choice of orbitals often changes a share by 10 to 60% of itself, and typically moves a centre by 0.1 eV, or by 0.3 for an early metal's d and 0.7 for a metal's p."}, "notes": ["Our DFT code projects the states on free atoms' orbitals, made orthogonal by Löwdin's method, and our own script averages over energy, so counts and shares are approximate.", "A shell's centre is the mean energy of the middle 80% of its filled states, over all its element's atoms, and its marks are the means around their 10% and 90% points. Its count includes its share of the bonds, so a formally empty shell has one too.", "Energies are from the Fermi level, and states are counted down to −12 eV, or −17 for Ba 5p, In 5s and In 5p. A shell may have gaps between its marks, so its centre is a mean and needn't be a level. Weight in a distant band can pull a mark far out, and the centre too.", "Densities of states are of both spins, and are converged to about 5%, except beside narrow peaks and in dips. Those at the Fermi level are averaged over about 0.1 eV, so beside a steep edge they take in its tail.", "The rest of the states lies in shells that aren't named, such as most elements' outer s, or in no orbital, as between the atoms. Most metals' empty p shells aren't projected on, so their neighbours' counts and shares take in part of that weight.", "The empty d shell of Ba is projected on for the shares, and not for the counts.", "The d shell of Ba is wide enough to take in part of the neighbours' states, so its weight at the Fermi level can be too high.", "These states are calculated without spin–orbit coupling, which would split Au 5d, Ba 5p and In 5p."], "structure": {"cell": {"a": 4.79, "c": 16.804}, "sites": [["Ba", "3a", 0, 0, 0], ["Au", "6c", 0, 0, 0.2041], ["In", "3b", 0, 0, 0.5]], "relaxed_in": "r²SCAN", "starting_structure": "a guess, made by putting other elements into a known structure and scaling its cell"}, "values": {"filled_shells": {"Ba 5p": {"electrons_per_atom": 6.0, "centre_eV": -14.02, "lower_mark_eV": -14.1, "upper_mark_eV": -13.9}, "Au 5d": {"electrons_per_atom": 9.7, "centre_eV": -4.64, "lower_mark_eV": -5.7, "upper_mark_eV": -3.7}, "In 5s": {"electrons_per_atom": 1.5, "centre_eV": -5.78, "lower_mark_eV": -8.1, "upper_mark_eV": -1.4}, "In 5p": {"electrons_per_atom": 2.6, "centre_eV": -2.83, "lower_mark_eV": -6.4, "upper_mark_eV": -0.2}}, "states_at_the_fermi_level_per_eV_per_atom": 0.49, "mean_states_per_eV_per_atom_in_ranges_from_the_fermi_level": {"−1.5 to 0 eV": 0.35, "−0.3 to 0 eV": 0.54, "0 to 0.3 eV": 0.54, "0 to 1.5 eV": 0.56}, "shares_at_the_fermi_level_percent": {"In 5p": 45, "Ba 5d": 26, "Au 5d": 8, "In 5s": 3, "the rest": 18}, "states_at_the_fermi_level_per_eV_per_atom_of_its_element": {"Ba 5d": 0.5, "Au 5d": 0.082, "In 5s": 0.061, "In 5p": 0.88}}, "ground_state": {"method": "r²SCAN", "program": "our DFT code", "energy_above_hull_meV_per_atom": 79, "magnetic_order": "none"}, "notes_on_the_results": {"notes": ["Within 1.5 eV of the Fermi level the density of states, per eV and atom and averaged over about 0.1 eV, is highest (0.71) at +0.80 eV. Within 1.5 eV of the Fermi level it is lowest (0.25) at −1.05 eV.", "The remaining notes are on the crystal's structure and ground state.", "Another structure of this formula, one from Alexandria in space group Pnma, lies 36 meV per atom below the crystal."]}, "run_times": {"this_property": ["Our DFT code, r²SCAN single point with density of states, 2 runs (4 atoms, 9×9×9 k-mesh, 16×16×16 k-mesh for the density of states): 33 to 53 s each on 4 vCPUs (Intel Xeon).", "Of these, the runs added for the analysis of the shells (methods run: r²SCAN) used 2.2 vCPU-minutes.", "Of these, the runs added for the analysis of the Fermi level (methods run: r²SCAN) used 3.5 vCPU-minutes.", "A calculation may also rest on runs that weren't added for it."]}}